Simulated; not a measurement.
{"formula": "KB3O5", "space_group": "P2_1/c", "property": "relaxed structure and ground state", "method": {"name": "LAK", "program": "VASP 6.6.1", "in_general": "The crystal is relaxed with density functional theory in VASP, a plane-wave PAW code, using LAK, a meta-GGA functional, with spin. DFT starts from a learned potential's guess (PET-MAD or PET-OMat) where that lies near the starting structure, and from the starting structure too where the guess goes far. A few collinear magnetic orders are tried wherever a moment survives, and the relaxation keeps the starting symmetry unless such an order lowers it. All this is at 0 K, for perfectly ordered crystals, without zero-point energy, spin–orbit coupling, a Hubbard U or long-range dispersion forces. VASP gives the energies, forces and stresses, and our own optimiser moves the atoms and the cell, with the stress corrected for the finite cutoff."}, "structure": {"cell": {"a": 9.246, "b": 6.64, "c": 21.072, "beta": 94.65}, "sites": [["K", "4e", 0.0667, 0.0568, 0.2635], ["K", "4e", 0.2313, 0.6955, 0.5369], ["K", "4e", 0.4003, 0.6897, 0.3819], ["B", "4e", 0.0171, 0.2027, 0.1122], ["B", "4e", 0.1051, 0.1413, 0.9006], ["B", "4e", 0.1489, 0.0038, 0.4217], ["B", "4e", 0.2025, 0.0728, 0.668], ["B", "4e", 0.2605, 0.2409, 0.5723], ["B", "4e", 0.3339, 0.2479, 0.9646], ["B", "4e", 0.3528, 0.7092, 0.2163], ["B", "4e", 0.4143, 0.0237, 0.279], ["B", "4e", 0.4874, 0.2202, 0.3725], ["O", "4e", 0.0171, 0.0042, 0.8689], ["O", "4e", 0.0615, 0.1563, 0.3937], ["O", "4e", 0.0813, 0.1909, 0.6693], ["O", "4e", 0.1151, 0.6941, 0.9137], ["O", "4e", 0.1218, 0.1911, 0.063], ["O", "4e", 0.221, 0.9177, 0.7092], ["O", "4e", 0.2303, 0.0946, 0.9354], ["O", "4e", 0.2727, 0.0467, 0.4582], ["O", "4e", 0.3032, 0.1175, 0.6241], ["O", "4e", 0.3194, 0.8771, 0.2577], ["O", "4e", 0.3642, 0.208, 0.0327], ["O", "4e", 0.3823, 0.1057, 0.3375], ["O", "4e", 0.3913, 0.7178, 0.6541], ["O", "4e", 0.4692, 0.2263, 0.9336], ["O", "4e", 0.4695, 0.5864, 0.2501]], "relaxed_in": "LAK", "starting_structure": "one from the Crystallography Open Database (Filatov et al., 2004), in which we moved two misplaced O atoms to complete its borate groups", "before_relaxation": {"space_group": "P2_1/c", "cell": {"a": 9.319, "b": 6.648, "c": 21.094, "beta": 94.38}, "sites": [["K", "4e", 0.0681, 0.0364, 0.2601], ["K", "4e", 0.2305, 0.6987, 0.5378], ["K", "4e", 0.4034, 0.6857, 0.3836], ["B", "4e", 0.0176, 0.2026, 0.112], ["B", "4e", 0.106, 0.1423, 0.9003], ["B", "4e", 0.1471, 0.0038, 0.4208], ["B", "4e", 0.2006, 0.0729, 0.6672], ["B", "4e", 0.255, 0.2394, 0.5708], ["B", "4e", 0.3315, 0.2496, 0.9634], ["B", "4e", 0.3526, 0.7031, 0.2159], ["B", "4e", 0.4161, 0.0157, 0.279], ["B", "4e", 0.4854, 0.2147, 0.3722], ["O", "4e", 0.0178, 0.0047, 0.8698], ["O", "4e", 0.0616, 0.157, 0.3927], ["O", "4e", 0.0824, 0.194, 0.6693], ["O", "4e", 0.1127, 0.6931, 0.9129], ["O", "4e", 0.1206, 0.1919, 0.0627], ["O", "4e", 0.2214, 0.916, 0.7075], ["O", "4e", 0.2298, 0.0962, 0.9343], ["O", "4e", 0.2695, 0.0461, 0.4576], ["O", "4e", 0.2992, 0.1155, 0.6224], ["O", "4e", 0.3292, 0.8743, 0.2507], ["O", "4e", 0.36, 0.2093, 0.0316], ["O", "4e", 0.3835, 0.098, 0.3376], ["O", "4e", 0.3934, 0.7232, 0.6542], ["O", "4e", 0.4656, 0.2299, 0.9328], ["O", "4e", 0.4668, 0.5771, 0.2489]]}}, "values": {"volume_Å3_per_atom": 11.94, "density_g_per_cm3": 2.34, "formation_energy_eV_per_atom": -2.562, "band_gap_eV": 5.59, "least_direct_gap_eV": 5.59, "magnetic_order": "none"}, "notes_on_the_results": {"notes": ["Relaxed KB₃O₅: space group P2_1/c, 108 atoms in the primitive cell, 11.94 Å³ per atom, 2.34 g/cm³", "Neighbours: K1 has 7 O (6 at 2.61 to 2.86 and 1 at 3.21 Å) [2 more O at 3.57 to 3.68 Å]. K2 has 10 O (7 at 2.78 to 2.95 and 3 at 3.33 to 3.40 Å) [1 more O at 3.74 Å]. K3 has 10 O at 2.71 to 3.44 Å [1 more O at 3.76 Å]. B1, B6 and B7 have 4 O at 1.46 to 1.50 Å. B2, B3, B4, B5, B8 and B9 have 3 O at 1.35 to 1.41 Å. O1, O2 and O13 have 2 B at 1.36 to 1.47 Å (120 to 129° apart) and 2 K (1 at 2.78 to 2.86 and 1 at 3.33 to 3.44 Å). O3, O4, O7 and O10 have 2 B at 1.35 to 1.50 Å (122 to 132° apart) and 2 K at 2.61 to 2.94 Å. O5, O6 and O15 have 2 B at 1.35 to 1.49 Å (122 to 124° apart) and 1 K at 2.77 to 2.98 Å. O8, O9 and O12 have 2 B at 1.36 to 1.48 Å (119 to 123° apart) and 2 K at 2.90 to 3.39 Å. O11 and O14 have 2 B at 1.36 to 1.46 Å (118 to 125° apart) and 2 K at 2.71 to 3.02 Å. The shortest K–B distance is 3.10 Å and K–K 3.57 Å.", "DFT ends in this structure both from the starting structure and from a learned potential's guess.", "Formation energy: −2.562 eV per atom, from bcc K (space group Im-3m), α-rhombohedral B (space group R-3m) and O₂ molecules.", "Magnetism: no moments survive from a start with parallel spins.", "Band gap (LAK): 5.59 eV, direct, at Γ."]}, "run_times": {"this_calculation": ["The learned potential PET-MAD, first guess at the structure, which DFT may not use (108 atoms): 45 s on 4 vCPUs (AMD EPYC).", "VASP, LAK single point, 3 runs (108 atoms): from 38 min (6 k-points, spin-polarised, light settings) to 42 min (18 k-points) on 16 vCPUs (AMD EPYC), summing to 2.0 h.", "The learned potential PET-OMat, finite-difference Hessian to precondition DFT's relaxation, 2 runs (108 atoms): 83 s to 1.8 min each on 4 vCPUs (AMD EPYC).", "VASP, LAK relaxation, 2 runs (108 atoms): 87 min (4 k-points, 8 steps) and 95 min (6 k-points, 5 steps) on 16 vCPUs (AMD EPYC).", "VASP, LAK single point with band energies (108 atoms, 8 k-points, bands at 59 k-points): 4.5 h on 16 vCPUs (AMD EPYC).", "Together these used 153 vCPU-hours."]}}